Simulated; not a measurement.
{"material": "amorphous As₃₁Ge₇Se₆₂", "family": "infrared chalcogenide glasses", "design": {"base": "Se", "second": "Ge", "second_percent": 7, "third": "As", "third_percent": 31, "fourth": null, "fourth_percent": 0}, "nominal_atomic_percent": {"As": 31.0, "Ge": 7.0, "Se": 62.0}, "method": "One cell of this glass, which learned potentials quenched from the melt and DFT then relaxed. One cell's values scatter about the glass's. The melts were cooled under a load, which was chosen to bring six trial glasses near their measured densities. So fast a quench leaves more disorder than a real glass has, and the composition may really crystallise or unmix. VASP then calculated the cells in r²SCAN+rVV10 at one k-point, without spin. A cell counts as relaxed if no force is over 0.15 eV/Å. A learned potential proposes how the ions follow a strain or a field, and directions in which it slides are pinned. That can leave one cell's modulus a fifth too high. The moduli are Voigt's averages, an upper bound. Neighbours are counted within 0.4 Å of the sum of their covalent radii but not across four-membered rings, and their means are over the atoms. The mean bond length averages each kind of bond's median. The formation energy is from the elements' crystals and molecules, whose runs had their own cutoff and k-meshes, with no correction. The electrons' responses are plain r²SCAN's. The spectrum is of independent electrons on a finer mesh, with the empty bands raised by HSE06's shift. Tauc's line is fitted where α is 100,000 to 400,000 per cm. The index is at 1550 nm, from that spectrum alone. The index leaves out the defects' absorption, below the Tauc gap or under 0.25 eV in r²SCAN. A nearly gapless cell's index can be a fifth from the others'.", "check_against_measurements": {"summary": "Against measurements on chalcogenide films and glasses, this method's mean error, and its root-mean-square error in a change, were: density 3% low and 4% (32 cases, and 1 with no value); Young's modulus 14% low and 20% (32 cases); index 7% high and 11% (18 cases); dielectric constant κ 4% high and 24% (8 cases, and 2 with no value); Tauc gap 22% low and 29% (27 cases). Over amorphous materials of all sorts, they were 1% high and 2% for 50 bond lengths, and 1% high and 13% for 53 coordination numbers. Between like materials the Tauc gap did no better than predicting no change. There were too few cases to judge dielectric constant κ. No formation energy or thermal conductivity was compared.", "properties": {"density": {"bar": "met", "least_change_taken_as_resolved": "10%"}, "Young's modulus": {"bar": "missed, with an error in a change of 20%, against a bar of 13% and 44% for predicting no change", "least_change_taken_as_resolved": "22%"}, "refractive index": {"bar": "missed, with an error in a change of 11%, against a bar of 3.5% and 22% for predicting no change", "least_change_taken_as_resolved": "13%"}, "mean bond length": {"bar": "missed, with an error in a change of 2.7% among films, against a bar of 2% and 22% for predicting no change", "least_change_taken_as_resolved": "4%"}, "mean coordination number": {"bar": "missed, with an error in a change of 13% (15% among films), against a bar of 10% and 69% for predicting no change", "least_change_taken_as_resolved": "17%"}}, "failed": {"Tauc gap, between like materials": "an error in a change of 29%, against a bar of 9% and 24% for predicting no change"}}, "atoms_in_the_cell": {"As": 30, "Ge": 7, "Se": 60}, "density_g_per_cm3": 4.327, "youngs_modulus_gpa": 12.665, "mean_coordination": 2.454, "mean_bond_length_angstrom": 2.416, "formation_energy_ev_per_atom": -0.078, "static_dielectric_constant": 9.222, "refractive_index": 2.701, "tauc_gap_ev": 1.812, "bulk_modulus_gpa": 11.944, "shear_modulus_gpa": 4.786, "electronic_dielectric_constant": 6.885, "hse06_gap_between_levels_at_gamma_ev": 1.716, "failures": [], "structure_from_the_learned_potential": {"cubic_cell_side_angstrom": 14.272, "positions_angstrom": {"As": [[6.698, 1.09, 11.76], [11.34, 11.106, 0.381], [1.754, 12.338, 1.279], [1.226, 5.349, 12.042], [7.764, 12.773, 7.635], [9.389, 5.817, 1.67], [2.643, 9.728, 6.386], [4.18, 6.294, 3.923], [6.636, 5.852, 9.79], [6.603, 4.417, 6.586], [10.056, 0.571, 12.559], [10.939, 12.41, 9.18], [12.613, 13.85, 2.921], [3.004, 3.676, 5.569], [6.866, 11.804, 11.295], [5.051, 10.51, 12.404], [7.647, 8.676, 13.194], [8.263, 4.966, 3.709], [3.936, 12.806, 6.115], [2.413, 8.112, 9.697], [0.51, 8.472, 5.81], [9.573, 10.227, 3.289], [7.92, 4.412, 12.894], [12.173, 3.561, 2.392], [2.958, 13.8, 12.241], [12.168, 6.677, 11.094], [12.742, 2.813, 6.54], [12.898, 1.21, 9.377], [13.337, 7.857, 0.016], [3.905, 1.179, 1.192]], "Ge": [[8.34, 7.108, 4.902], [9.435, 13.914, 2.922], [11.507, 5.713, 5.108], [2.485, 8.855, 2.615], [13.844, 10.142, 8.604], [2.228, 13.139, 8.745], [6.832, 0.21, 5.129]], "Se": [[0.905, 7.649, 12.678], [4.086, 13.065, 1.173], [13.255, 0.954, 13.052], [5.752, 8.321, 11.693], [9.945, 3.915, 5.043], [8.824, 0.894, 10.528], [8.213, 0.812, 6.944], [11.146, 2.521, 8.329], [8.386, 11.955, 2.075], [3.746, 8.019, 7.678], [10.345, 5.435, 10.119], [0.156, 7.832, 8.828], [2.774, 5.764, 10.217], [0.968, 12.879, 13.32], [12.876, 11.555, 2.232], [11.543, 2.463, 12.261], [0.313, 2.293, 7.988], [7.64, 3.957, 8.715], [6.138, 10.079, 0.223], [10.106, 3.59, 1.162], [7.206, 5.618, 0.588], [11.013, 0.45, 1.329], [12.027, 13.429, 12.019], [13.815, 3.701, 0.554], [10.388, 9.084, 1.315], [4.539, 3.873, 3.706], [1.796, 1.256, 2.392], [5.839, 4.688, 11.772], [2.376, 10.111, 0.607], [0.284, 8.798, 3.433], [13.487, 10.495, 6.303], [7.646, 1.188, 3.138], [3.956, 9.587, 4.351], [11.628, 6.385, 13.43], [12.403, 5.903, 2.909], [3.24, 1.708, 13.172], [12.782, 13.446, 8.007], [1.762, 0.555, 10.372], [8.731, 10.463, 11.933], [1.463, 11.104, 9.715], [12.862, 9.948, 13.185], [9.758, 11.499, 7.288], [7.388, 2.201, 13.776], [10.962, 13.722, 4.713], [4.418, 4.075, 7.495], [6.699, 6.862, 6.601], [13.562, 4.77, 10.682], [6.825, 13.376, 13.11], [10.483, 7.734, 5.763], [2.067, 5.847, 4.99], [7.536, 8.915, 3.571], [1.367, 3.534, 2.026], [8.628, 7.049, 10.512], [4.544, 0.721, 5.238], [4.571, 12.845, 8.471], [13.2, 5.18, 6.653], [6.997, 12.108, 5.424], [1.648, 13.575, 6.514], [3.346, 6.829, 1.723], [11.877, 10.305, 9.877]]}}, "structure_relaxed_by_dft": {"cubic_cell_side_angstrom": 14.222, "positions_angstrom": {"As": [[6.775, 1.119, 11.552], [11.23, 11.157, 0.322], [1.826, 12.269, 1.361], [1.234, 5.385, 12.082], [7.69, 12.842, 7.657], [9.379, 5.883, 1.688], [2.556, 9.58, 6.313], [4.201, 6.2, 3.907], [6.685, 5.849, 9.685], [6.605, 4.394, 6.552], [10.014, 0.408, 12.526], [10.84, 12.167, 9.247], [12.55, 13.881, 2.941], [2.956, 3.672, 5.633], [6.924, 11.736, 11.174], [5.106, 10.452, 12.316], [7.757, 8.692, 13.173], [8.253, 5.006, 3.72], [3.813, 12.707, 6.102], [2.426, 8.137, 9.656], [0.407, 8.347, 5.672], [9.561, 10.243, 3.293], [8.001, 4.456, 12.79], [12.157, 3.565, 2.27], [3.026, 13.745, 12.319], [12.125, 6.645, 10.999], [12.733, 2.737, 6.578], [12.728, 1.126, 9.461], [13.123, 7.87, 0.005], [3.872, 1.222, 1.28]], "Ge": [[8.388, 7.116, 4.943], [9.356, 13.972, 2.923], [11.54, 5.665, 5.08], [2.525, 8.773, 2.561], [13.747, 10.025, 8.523], [2.158, 12.945, 8.852], [6.706, 0.231, 5.085]], "Se": [[0.812, 7.678, 12.653], [4.134, 13.061, 1.252], [13.235, 0.975, 13.087], [5.868, 8.262, 11.675], [9.94, 3.896, 5.001], [8.9, 0.75, 10.385], [8.195, 0.89, 6.785], [11.068, 2.485, 8.325], [8.385, 11.971, 2.066], [3.784, 7.973, 7.645], [10.346, 5.466, 9.853], [0.238, 7.75, 8.667], [2.812, 5.822, 10.264], [1.001, 12.911, 13.395], [12.848, 11.644, 2.107], [11.415, 2.365, 12.284], [0.26, 2.197, 8.129], [7.703, 3.929, 8.651], [6.207, 10.103, 0.192], [10.026, 3.647, 1.132], [7.229, 5.638, 0.528], [10.964, 0.559, 1.352], [12.076, 13.309, 12.06], [13.791, 3.764, 0.42], [10.309, 9.111, 1.281], [4.482, 3.757, 3.751], [1.676, 1.264, 2.334], [5.904, 4.729, 11.708], [2.49, 10.089, 0.586], [0.303, 8.854, 3.295], [13.496, 10.481, 6.222], [7.466, 1.188, 3.055], [3.96, 9.468, 4.351], [11.404, 6.453, 13.307], [12.405, 5.896, 2.866], [3.34, 1.733, 13.182], [12.586, 13.313, 8.03], [1.946, 0.547, 10.393], [8.837, 10.494, 11.846], [0.991, 11.213, 9.996], [12.757, 9.977, 13.108], [9.586, 11.455, 7.309], [7.536, 2.177, 13.581], [10.866, 13.734, 4.72], [4.429, 4.086, 7.514], [6.73, 6.856, 6.626], [13.503, 4.679, 10.824], [6.697, 13.358, 12.932], [10.568, 7.73, 5.718], [2.045, 5.824, 4.936], [7.549, 8.907, 3.597], [1.326, 3.557, 1.98], [8.659, 7.108, 10.348], [4.428, 0.738, 5.388], [4.439, 12.398, 8.442], [13.194, 5.106, 6.68], [6.828, 12.094, 5.485], [1.561, 13.527, 6.664], [3.438, 6.76, 1.675], [11.686, 9.931, 9.628]]}}, "run_times": ["melt and quench on a learned NEP in LAMMPS, and an anneal on PET-MAD-S 1.6, 6 runs (97 to 103 atoms): 962 to 1,204 s each on 4 vCPUs (AMD EPYC).", "r²SCAN+rVV10 relaxation in VASP, 6 runs (97 to 103 atoms): 338 to 2,059 s each on 16 vCPUs (AMD EPYC, Intel Xeon).", "r²SCAN response to a field in VASP, 3 runs (97 to 103 atoms): 1,924 to 2,221 s each on 16 vCPUs (AMD EPYC).", "r²SCAN+rVV10 force constants in VASP, 3 runs (97 to 103 atoms): 623 to 810 s each on 16 vCPUs (AMD EPYC).", "r²SCAN+rVV10 elastic constants in VASP, 6 runs (97 to 103 atoms): 847 to 1,156 s each on 16 vCPUs (AMD EPYC, Intel Xeon).", "HSE06 levels in VASP, 4 runs (97 to 103 atoms): 161 to 304 s each on 16 vCPUs (AMD EPYC, Intel Xeon).", "r²SCAN optical spectrum in VASP, 4 runs (97 to 103 atoms): 365 to 604 s each on 16 vCPUs (AMD EPYC, Intel Xeon).", "r²SCAN response to a field in VASP, with no result: 161 s on 16 vCPUs (AMD EPYC)."]}